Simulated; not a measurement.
{"formula": "C6H9ClN2O6S", "space_group": "P2_1", "property": "relaxed structure and formation energy", "method": {"name": "r²SCAN+rVV10", "program": "dft", "known_error": "On molecular and organic crystals with hydrogen in our tests, none with a Hubbard U, it put 14 formation energies 0.1 eV per atom below their measured enthalpies, and made volumes 5% too small, on average. Its competing phases and elements may have used any of our builds. Put on one zero, their energies agreed within 0.13 meV per atom in nine of ten, but about one magnetic run in fifty ended in another state."}, "notes": ["The hull is built from a list of measured and predicted phases of these elements, in the same method. Most of those were relaxed by a learned potential and then loosely by DFT, which in a few left the potential's cell as it was.", "The formation energy leaves out zero-point energy, which matters with so much hydrogen, and in our tests those of compounds rich in N–H bonds lay 0.06 to 0.19 eV per atom below their measured enthalpies.", "The cohesive energy is relative to free atoms, and not to free molecules.", "An organic compound can lie far above the hull and still keep, since its bonds change only over high barriers.", "The groups are judged by their atoms' distances, and leave out bonds to metals.", "A label such as C1 counts that element's sites, in the structure's order.", "The formation energy is relative to graphite, H₂ molecules, O₂ molecules, N₂ molecules, orthorhombic S₈ and Cl₂ molecules.", "Our list of phases has no other structure of this formula, so none was compared.", "In a crystal of molecules, the gap in r²SCAN+rVV10 was typically 35 to 45% narrower than by G₀W₀ in our tests."], "values": {"formation_energy_eV_per_atom": -0.29, "energy_above_hull_meV_per_atom": 514, "cohesive_energy_eV_per_atom": 4.22, "band_gap_eV": 4.3, "gap_is_direct": false, "least_direct_gap_eV": 4.4, "density_g_per_cm3": 1.89, "volume_Å3_per_atom": 9.6, "magnetic_order": "none", "covalent_groups_of_non_metals_per_formula_unit": {"C6H9N2O2S": 1, "ClO4": 1}, "dimensions_of_bonding": 0, "is_polar": true, "nearest_neighbours_Å": {"H–N": 1.02, "C–H": 1.08, "C–C": 1.38, "O–Cl": 1.44, "O–S": 1.44}, "neighbours": {"C1, C2, C5 and C6": "1 H at 1.08 to 1.09 Å and 2 C at 1.38 to 1.39 Å (C–C–C 119°)", "C3": "2 C at 1.38 and 1.39 Å and 1 N at 1.46 Å", "C4": "2 C at 1.39 Å (121° apart) and 1 S at 1.77 Å", "H1, H2 and H4": "1 N at 1.02 to 1.03 Å, facing 1 O at 1.90 to 1.97 Å (N–H···O 137 to 177°)", "H3, H7, H8 and H9": "1 C at 1.08 to 1.09 Å", "H5 and H6": "1 N at 1.02 to 1.03 Å, facing 1 O at 2.09 to 2.14 Å (N–H···O 134 to 148°)", "O1, O4, O5 and O6": "1 Cl at 1.44 to 1.46 Å", "O2 and O3": "1 S at 1.44 Å", "N1": "3 H at 1.03 Å and 1 C at 1.46 Å", "N2": "2 H at 1.02 Å (114° apart) and 1 S at 1.62 Å", "S": "2 O at 1.44 Å (119° apart), 1 N at 1.62 Å and 1 C at 1.77 Å", "Cl": "4 O (1 at 1.44, 2 at 1.45 and 1 at 1.46 Å)"}, "lowest_mixture_of_other_formulas": [{"formula": "NH4HCO3", "space_group": "Pccn", "share_of_atoms": 0.4, "formation_energy_eV_per_atom": -0.965, "structure_is_from": "the Materials Project"}, {"formula": "NH4Cl", "space_group": "P-43m", "share_of_atoms": 0.24, "formation_energy_eV_per_atom": -0.706, "structure_is_from": "the Materials Project"}, {"formula": "CO2", "space_group": "Pa-3", "share_of_atoms": 0.18, "formation_energy_eV_per_atom": -1.384, "structure_is_from": "the Materials Project"}, {"formula": "C", "share_of_atoms": 0.14}, {"formula": "S", "share_of_atoms": 0.04}], "energy_above_that_mixture_meV_per_atom": 514}, "measured": ["Measured at an unlisted temperature: a = 4.916 Å, b = 10.514 Å, c = 9.814 Å and β = 93.72° (Anitha et al., Acta Crystallographica E, 2013; COD 2238404). The relaxed volume is 5.2% smaller. In the measured cell, the relaxed fractional coordinates put every atom but H within 0.12 Å of its measured place, and every H within 0.30 Å. A measured place of H is often rough, above all where it was found with X-rays, which hardly see H and put it too near the atom that it is bonded to.", "Measured: volume 10.12 Å³/atom (293 K, diffraction)."], "structure": {"cell": {"a": 4.805, "b": 10.358, "c": 9.669, "beta": 94.26}, "sites": [["C", "2a", 0.0015, 0, 0.4771], ["C", "2a", 0.0703, 0.0321, 0.3446], ["C", "2a", 0.0669, 0.6338, 0.7232], ["C", "2a", 0.2013, 0.5708, 0.4615], ["C", "2a", 0.2731, 0.7043, 0.6638], ["C", "2a", 0.3407, 0.6726, 0.5309], ["H", "2a", 0.0574, 0.2637, 0.1318], ["H", "2a", 0.1096, 0.1258, 0.8041], ["H", "2a", 0.105, 0.9211, 0.5329], ["H", "2a", 0.1734, 0.1127, 0.1093], ["H", "2a", 0.1574, 0.6495, 0.9348], ["H", "2a", 0.1785, 0.7228, 0.1923], ["H", "2a", 0.2285, 0.9781, 0.2954], ["H", "2a", 0.3777, 0.783, 0.7203], ["H", "2a", 0.5014, 0.7258, 0.482], ["O", "2a", 0.1063, 0.3882, 0.9313], ["O", "2a", 0.1622, 0.4048, 0.2622], ["O", "2a", 0.4343, 0.0554, 0.7231], ["O", "2a", 0.4642, 0.8073, 0.9709], ["O", "2a", 0.4716, 0.3426, 0.787], ["O", "2a", 0.4939, 0.0213, 0.059], ["N", "2a", -0.007, 0.6672, 0.8627], ["N", "2a", 0.1002, 0.6313, 0.1856], ["S", "2a", 0.2736, 0.5321, 0.2895], ["Cl", "2a", 0.4057, 0.3891, 0.9222]], "relaxed_in": "r²SCAN+rVV10", "before_relaxation": {"source": "a measured one from the Crystallography Open Database", "space_group": "P2_1", "cell": {"a": 4.916, "b": 10.514, "c": 9.814, "beta": 93.72}, "sites": [["C", "2a", 0.003, 0, 0.4719], ["C", "2a", 0.0672, 0.033, 0.3409], ["C", "2a", 0.069, 0.633, 0.7232], ["C", "2a", 0.1943, 0.5682, 0.4646], ["C", "2a", 0.2684, 0.7013, 0.6621], ["C", "2a", 0.3324, 0.6684, 0.5311], ["H", "2a", 0.052, 0.2469, 0.134], ["H", "2a", 0.0834, 0.1141, 0.797], ["H", "2a", 0.0919, 0.9325, 0.5169], ["H", "2a", 0.12, 0.1201, 0.1], ["H", "2a", 0.137, 0.6531, 0.922], ["H", "2a", 0.153, 0.7011, 0.197], ["H", "2a", 0.1998, 0.9884, 0.2973], ["H", "2a", 0.3581, 0.7681, 0.708], ["H", "2a", 0.4662, 0.7129, 0.4881], ["O", "2a", 0.1227, 0.384, 0.9302], ["O", "2a", 0.163, 0.4012, 0.272], ["O", "2a", 0.4527, 0.0528, 0.7189], ["O", "2a", 0.4686, 0.8031, 0.9716], ["O", "2a", 0.4831, 0.3379, 0.7918], ["O", "2a", 0.4874, 0.0122, 0.059], ["N", "2a", 0.0006, 0.6674, 0.8617], ["N", "2a", 0.0916, 0.6217, 0.1936], ["S", "2a", 0.265, 0.5276, 0.2956], ["Cl", "2a", 0.4133, 0.3838, 0.9225]]}}, "notes_on_the_results": {"notes": ["DFT reaches this structure both by itself and after a learned potential has taken the relaxation's first steps. No distortion of lower symmetry was looked for, except any that an order of spins or orbitals brings, so the crystal may be unstable against one.", "Its volume ends 5% smaller than in the measured structure from which it began. The calculation leaves out thermal and zero-point expansion.", "The strongest bonds, judged by their lengths, form separate C₆H₉O₂N₂S and ClO₄ groups, and the shortest contact between those is H–O at 1.90 Å. Between atoms other than H it is O–N at 2.82 Å.", "The relaxed crystal is itself among the listed phases, and the Materials Project or the COD lists a sample in its space group.", "No moments survive from a start with parallel spins.", "The band gap is indirect, from the zone-boundary point k = (0.5, 0, 0) to Γ. The least direct gap lies at the zone-boundary point k = (0.5, 0, 0). Here k is in the reciprocal axes of the conventional cell."]}, "run_times": {"relaxation_and_ground_state": ["The learned potential PET-MAD, first guess at the structure, which DFT may not use (50 atoms): 35 s on 4 vCPUs (AMD EPYC).", "r²SCAN+rVV10 single point, 2 runs (50 atoms, 20 k-points, spin-polarised): 9 to 13 s each on 16 vCPUs (AMD EPYC).", "r²SCAN+rVV10 relaxation, 4 runs (50 atoms): from 14 s (12 k-points, 8 steps) to 43 s (84 k-points, 2 steps) on 16 vCPUs, summing to 1.7 min.", "r²SCAN+rVV10 single point with band energies, 2 runs (50 atoms, 20 k-points): 32 s (bands at 81 k-points) and 37 s (bands at 35 k-points) on 16 vCPUs.", "Together these used 54 vCPU-minutes."]}}